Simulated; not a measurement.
{"formula": "Zr3N4", "space_group": "I-43d", "property": "lattice thermal conductivity", "of": {"temperature_K": 600}, "method": {"name": "the phonons' Boltzmann equation with three-phonon, four-phonon and isotope scattering, and wave-like tunnelling between branches, on forces from r²SCAN", "program": "The DFT code, phono3py 4.13 and FourPhonon 1.3, with our own scripts for the force constants and the isotopes' scattering", "known_error": "In our test of r²SCAN near 300 K on 44 crystals that are bonded in three dimensions, it lay typically 13% above single crystals' measured values and 50% above polycrystals', and one in ten was off by a factor of 2. Our tests used an earlier version of our scripts."}, "notes": ["The conductivity is a mean over directions, for the perfect lattice as it is at 0 K, whether or not that survives to this temperature.", "The force constants were fitted to the forces in 56 randomly displaced supercells, with Born charges found by perturbation theory with r²SCAN.", "The strongest bonds set the cubic forces' share, which says little of a loosely held atom.", "The carriers' medians are weighted by the heat that each mode carries, and that of the free path needn't be the product of the other two. These medians follow whichever modes still carry the heat, so more scattering can raise them.", "Branches are counted from the lowest at each wavevector.", "The phonons' mesh has 729 wavevectors, and a listed mode's share of the heat is that of all its equivalent wavevectors together. The modes nearest Γ also stand for the longer waves that the mesh misses, so their shares, and those of the lowest frequencies, depend on the mesh.", "Tunnelling between branches is in the conductivity, and is left out of the shares of the heat and of the medians.", "The grains' walls are taken to scatter every phonon.", "Wavevectors q are in the reciprocal axes of the conventional cell.", "The remaining notes are on the crystal's structure and ground state.", "The measured crystal that matches it was made under high pressure, and may be only metastable at normal pressure.", "A real form can lie above another if it is made at high pressure or temperature. DFT can also misrank two forms, as r²SCAN puts rutile above anatase, and hcp Co above bcc."], "caution": "The crystal's structure or ground state is in some doubt; see the notes after the results.", "values": {"conductivity_W_per_m_K": 4.1, "isotopically_pure_conductivity_W_per_m_K": 4.2, "conductivity_in_100_nm_grains_W_per_m_K": 3.7, "frequency_below_which_heat_is_carried_in_100_nm_grains_cm-1": {"50%": 118, "90%": 368}, "percent_of_heat_by_the_lowest_three_branches_in_100_nm_grains": 53, "lattice_thermal_diffusivity_mm2_per_s": 1.2, "isochoric_heat_capacity_MJ_per_m3_K": 3.45, "heat_carriers": {"median_free_path_nm": null, "median_speed_km_per_s": 2.9, "median_lifetime_ps": null, "percent_of_heat_capacity_that_carries_half_the_heat": null}, "frequency_below_which_heat_is_carried_cm-1": {"50%": 103, "90%": 339}, "percent_of_heat_by_frequency_cm-1": {"0 to 50": 13, "50 to 100": 35, "100 to 150": 18, "150 to 200": 14, "200 to 250": 7, "250 to 300": 2, "300 to 350": 0, "350 to 400": 3, "400 to 450": 3, "over 450": 4}, "percent_of_heat_by_branch": {"1": 19, "2": 21, "3": 18, "4": 4, "5": 2, "6": 3, "7 to 42": 32}, "modes_that_carry_the_most_heat": [{"branch": 3, "at": "q = (1/9, 1/9, 0)", "equivalent_wavevectors": 12, "frequency_cm-1": 53, "speed_km_per_s": 6.7, "lifetime_ps": null, "percent_of_heat": null}, {"branch": 1, "at": "q = (1/9, 1/9, 0)", "equivalent_wavevectors": 12, "frequency_cm-1": 29, "speed_km_per_s": 3.7, "lifetime_ps": null, "percent_of_heat": null}, {"branch": 2, "at": "q = (1/9, 1/9, 0)", "equivalent_wavevectors": 12, "frequency_cm-1": 32, "speed_km_per_s": 3.9, "lifetime_ps": null, "percent_of_heat": null}, {"branch": 2, "at": "q = (2/9, 1/9, 1/9)", "equivalent_wavevectors": 24, "frequency_cm-1": 52, "speed_km_per_s": 3.7, "lifetime_ps": null, "percent_of_heat": null}, {"branch": 3, "at": "q = (2/9, 1/9, 1/9)", "equivalent_wavevectors": 24, "frequency_cm-1": 88, "speed_km_per_s": 5.4, "lifetime_ps": null, "percent_of_heat": null}, {"branch": 2, "at": "q = (1/3, 2/9, 1/9)", "equivalent_wavevectors": 48, "frequency_cm-1": 76, "speed_km_per_s": 3.4, "lifetime_ps": null, "percent_of_heat": null}, {"branch": 1, "at": "q = (2/9, 1/9, 1/9)", "equivalent_wavevectors": 24, "frequency_cm-1": 51, "speed_km_per_s": 3.2, "lifetime_ps": null, "percent_of_heat": null}, {"branch": 2, "at": "q = (1/3, 1/9, 0)", "equivalent_wavevectors": 24, "frequency_cm-1": 63, "speed_km_per_s": 3.3, "lifetime_ps": null, "percent_of_heat": null}], "heat_capacity_weighted_anharmonic_linewidth_percent_of_frequency": 3.2, "cubic_forces_at_classical_thermal_displacements_percent_of_harmonic": 14, "four_phonon_percent_of_heat_carrying_phonons_scattering": 8, "tunnelling_percent_of_conductivity": 20}, "structure": {"cell": {"a": 6.776}, "sites": [["Zr", "12a", 0.375, 0, 0.25], ["N", "16c", 0.0647, 0.0647, 0.0647]], "relaxed_in": "r²SCAN", "starting_structure": "a measured one from the Crystallography Open Database"}, "ground_state": {"method": "r²SCAN", "program": "dft", "energy_above_hull_meV_per_atom": 61, "magnetic_order": "none"}, "notes_on_the_results": {"notes": ["The isotopes' scattering is by Tamura's formula, with each atom's density of modes from our own sum over 23,809 wavevectors, in place of phono3py's widths. The Boltzmann equation's time includes two further solutions that were made as checks.", "In a piezoelectric crystal single modes' lifetimes are sensitive to the dynamical quadrupoles, which are left out. So the listed modes have no lifetimes or shares of the heat, and only the speed is given for the carriers.", "The conductivity would be 7% higher without four-phonon scattering, and 1% lower in the relaxation-time approximation.", "Our own correction for the longest sound waves, which phono3py's mesh samples poorly, gives 8% of the conductivity.", "Tunnelling isn't calculated again for the mean values without four-phonon scattering, with one isotope of each element and in grains, but is held at 0.83 W/(m K).", "By the fitted force constants, the lowest optical mode at Γ is 127 cm⁻¹, with 98% of its kinetic energy on Zr; and the lowest mode of the waves that double the cell, at N, is 90 cm⁻¹, moving the atoms mostly across the wavevector, with 95% of its kinetic energy on Zr.", "A separate calculation of its harmonic spectrum, by frozen waves, found no imaginary mode at its own wavevectors.", "The remaining notes are on the crystal's structure and ground state.", "The crystal lies 61 meV per atom above another structure of this formula, one from the Materials Project in space group Pnma.", "At its size, the gap in r²SCAN is typically 20 to 40% too narrow, by our tests, and can be under half the real one."]}, "run_times": {"this_property": ["Drawing of randomly displaced supercells: 2 s on 4 vCPUs (AMD EPYC).", "r²SCAN single point, 52 runs: from 9 s (56 atoms, 9 k-points) to 22 s (70 atoms, 9 k-points) on 16 vCPUs (AMD EPYC), summing to 11 min.", "r²SCAN single point, 8 runs (42 atoms, 12 k-points): 20 to 25 s each on 4 vCPUs (AMD EPYC), summing to 3.1 min.", "r²SCAN DFPT permittivity and Born charges with their ground state (14 atoms, 6×6×6 k-mesh, further k-points of its own for the field's response): 17 s on 16 vCPUs (AMD EPYC).", "phono3py and FourPhonon, phonon Boltzmann transport with three-phonon scattering and randomly sampled four-phonon processes, after a fit of force constants to given forces (14 atoms, 729 three-phonon q-points): 3.0 min on 16 vCPUs (AMD EPYC).", "Together these used 4.1 vCPU-hours."]}}